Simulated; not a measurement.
{"formula": "La2Pt3AlSi4", "space_group": "P-4m2", "property": "optical response and colour of a metal", "method": {"name": "r²SCAN", "program": "dft", "known_error": "In our tests on 21 metals, its reflectance near 633 nm missed the measured one by 4 percentage points in the median, but by 19 to 28 in copper, TiN and AuAl₂, and in an earlier test by 38 in VN."}, "notes": ["The spectrum is that of independent particles, without local fields or spin–orbit coupling. The free electrons' damping isn't calculated, but taken as 0.1 eV. The transitions between bands are smeared by 0.1 eV, and their lifetimes, which would smooth peaks and dips, are left out.", "A reflectance is a flat surface's at normal incidence, and the colour is that of its mirror reflection in daylight. They and ε are means over polarisations. The film is free-standing and has that mean ε, and the sunlight is AM1.5G. The sphere is far smaller than the wavelength, and a value for a range is a mean over photon energy.", "r²SCAN misplaces the f levels of La, so the transitions from or to them are unreliable.", "The lowest plasmon is taken as the first energy at which ε₁ rises through zero with an ε₂ under 2, or under 5 if that zero is sharp. The strongest peak of energy loss can lie far higher. Over 8 eV ε₁ often grazes zero, so the plasmon can be many eV wide, and another zero could have counted. Its energy hasn't been tested against measurement."], "values": {"unscreened_plasma_energy_of_free_electrons_eV": 4.53, "least_unscreened_plasma_energy_over_polarisations_eV": 2.42, "polarisation_of_plasmon_and_onset": "across c", "lowest_plasmon_eV": 15.94, "interband_onset_eV": null, "reflectance_percent": {"450 nm": 46, "550 nm": 45, "633 nm": 45, "650 nm": 46}, "permittivity_at_633_nm": {"ε1": 3.1, "ε2": 14}, "interband_ε2": {"0.5 eV": 49, "0.75 eV": 29, "1 eV": 23, "1.25 eV": 16, "1.5 eV": 15, "2 eV": 14, "3 eV": 13, "5 eV": 9.0}, "colour_CIELAB": {"L*": 73, "a*": 0, "b*": 0, "C*": 1}, "sunlight_absorbed_by_an_opaque_piece_percent": 46, "daylight_through_a_10_nm_film_percent": 29, "width_of_hyperbolic_range_eV": 0.0, "absorption_of_a_small_sphere_in_water_um2_per_um3": {"400 to 700 nm": 15, "700 to 1350 nm": 7.5}, "mean_interband_ε2_from_800_to_2500_nm": 24}, "structure": {"cell": {"a": 4.246, "c": 10.207}, "sites": [["La", "2g", 0, 0.5, 0.2562], ["Pt", "1a", 0, 0, 0], ["Pt", "2g", 0, 0.5, 0.6178], ["Al", "1b", 0.5, 0.5, 0], ["Si", "1c", 0.5, 0.5, 0.5], ["Si", "1d", 0, 0, 0.5], ["Si", "2g", 0, 0.5, 0.8589]], "relaxed_in": "r²SCAN", "starting_structure": "a calculated one from the Alexandria database"}, "ground_state": {"method": "r²SCAN", "program": "dft", "energy_above_hull_meV_per_atom": 16, "magnetic_order": "none"}, "notes_on_the_results": {"notes": ["The free electrons' plasma energy is 4.53 eV (5.3 across c and 2.4 along c). The plasmon is given for light polarised across c, where the crystal conducts best. That polarisation's ε₁ first rises through zero at 1.66 eV, but with an ε₂ of 15 that is too damped to count as a plasmon. The lowest zero that is sharp, or has little loss, is the plasmon at 15.94 eV.", "For light polarised across c, the ε₂ of the transitions between bands is already over 1 at 0.3 eV, the lowest energy that is looked at, so no onset is given. A clear window, in which it stays under 1 just above the plasmon, is looked for only where the plasmon lies under 5 eV.", "At 633 nm, depending on the polarisation, it reflects 43% across c and 48% along c, a contrast of 4 points by the unrounded values.", "The absorption of a small sphere of it in water has no strong, clear peak between 0.5 and 5 eV, but rises to 52 μm² per μm³ by 5 eV. The sphere's plasmon needs ε₁ near −3.5 and a small ε₂.", "From 4.97 eV to 5.61 eV, ε₁ is negative for one polarisation and positive for another, and that is the widest of several such stretches. But to count as hyperbolic it has to be larger in size than ε₂ in both, and no such range is 0.05 eV wide. Within that stretch it comes nearest at 5.13 eV, where ε is −0.40 + 8.3i across c and 0.44 + 8.7i along c."]}, "run_times": {"this_property": ["r²SCAN single point with independent-particle optics (10 atoms, 294 k-points, 147-point k-mesh for the optics, 142 bands, k·p interpolation between the k-points): 85 s on 4 vCPUs (AMD EPYC)."]}}